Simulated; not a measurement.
{"formula": "ScSbTe3", "space_group": "Pnma", "property": "point defect", "of": {"defect": "Sb on Sc's site"}, "method": {"name": "r²SCAN+rVV10 supercell at one k-point, searched from several starting structures in PBEsol, corrected for its size, and set against HSE06's band edges", "program": "VASP 6.6.1, with our DFT code for the band edges and the permittivity, and pydefect 0.10.1 for the correction", "known_error": "This sort of defect wasn't checked systematically, but donors' levels deeper than 0.1 eV were 0.4 eV from measured ones on average, and anion vacancies' 0.6 eV; formation energies were 0.5 eV off for Schottky and Frenkel pairs, nearly all in halides, and a like calculation of neutral oxygen vacancies was 0.8 eV off."}, "notes": ["Charges from +2 to 0 were calculated, in a supercell of 60 atoms whose images lie 10.5 Å apart. There, at one mean-value k-point, away from Γ, VASP relaxed ten defect structures with PBEsol, and then, with r²SCAN+rVV10, the best at each charge that the defect held. A relaxation stops, often at its first step in the second functional, once it is predicted to gain under 4 meV more in the first or 8 meV in the second, and that gain is counted. One that runs out of steps may have up to 50 meV left. The size correction (after Kumagai and Oba) uses a static permittivity of 19 to 35 by axis.", "Only the nearest neighbours are listed, so longer bonds may be left out.", "The remaining notes are on the crystal's structure and ground state.", "Without spin–orbit coupling, a narrow gap in r²SCAN+rVV10 of a compound of Sb, Te, Hg or Tl can be too wide as well as too narrow.", "With spin–orbit coupling a gap in r²SCAN+rVV10 is usually too narrow, so it needn't be nearer the real one than the gap without."], "caution": "Some of these results are doubtful; see the notes after them.", "structure": {"cell": {"a": 10.54, "b": 4.187, "c": 14.708}, "sites": [["Sc", "4c", 0.1518, 0.25, 0.0357], ["Sb", "4c", 0.047, 0.25, 0.6447], ["Te", "4c", 0.1666, 0.25, 0.4688], ["Te", "4c", 0.2885, 0.25, 0.2102], ["Te", "4c", 0.4944, 0.25, 0.6212]], "relaxed_in": "r²SCAN+rVV10", "starting_structure": "a calculated one from the Alexandria database"}, "values": {"host_band_gap_eV": 1.15, "stable_charges": [0], "further_charges_may_be_stable": true, "transition_levels": [], "formation_energy_with_fermi_level_at_valence_band_top_eV": {"0": 0.09}, "formation_energy_with_fermi_level_in_mid_gap_eV": 0.09, "growth_for_these_energies": {"favours_the_defect": "most", "chemical_potentials_from_elements_at_0_K_eV": {"Sb": -0.32, "Sc": -3.6}, "in_equilibrium_with": ["the phases into which the crystal would decompose, in its place", "solid Sb₂Te₃ from the Materials Project", "solid Sc₂Te₃ from the Materials Project"]}}, "ground_state": {"method": "r²SCAN+rVV10", "program": "our DFT code", "energy_above_hull_meV_per_atom": 21, "magnetic_order": "none"}, "notes_on_the_results": {"notes": ["Aligned by the mean electrostatic potential, HSE06's valence-band top lies 0.16 eV below r²SCAN+rVV10's, and its conduction-band bottom 0.17 eV above r²SCAN+rVV10's, whose gap is 0.83 eV with the supercell's settings. These values leave out spin–orbit coupling, which narrows the ground state's gap by 0.16 eV. Unless it is said below, a deep level stays put while those edges move, so its depth changes by that edge's shift.", "The defect is neutral at every Fermi level, with no level in the gap.", "At a charge of 0, it has 6 Te at 2.90 to 3.18 Å, where Sc had 6 Te at 2.84 to 3.00 Å.", "These energies put the crystal 21 meV per atom above its competing phases of other formulas, which is within the functional's error, so it is taken as level with them, which narrows the chemical potentials' range or fixes them.", "No run was made at a negative charge, since the search stops where PBEsol shows no level of the defect's own for more electrons, so such a state isn't ruled out.", "The remaining notes are on the crystal's structure and ground state.", "The ground state's band edges weren't searched for again with spin–orbit coupling, so its gap with that may be too wide."]}, "run_times": {"this_property": ["Our DFT code, r²SCAN single point, 2 runs (20 atoms): 11 s (16 k-points) and 35 s (60 k-points) on 4 vCPUs.", "Our DFT code, r²SCAN single point with band energies, 2 runs (20 atoms, 48 k-points): 9 s (bands at 12 k-points) and 27 s (bands at 75 k-points) on 16 vCPUs (AMD EPYC).", "Our DFT code, r²SCAN single point with band energies (20 atoms, 32 k-points, bands at 4 k-points): 28 s on 4 vCPUs (Intel Xeon 6975P-C).", "Our DFT code, HSE06 single point with band energies (20 atoms, 24 k-points, bands at 5 k-points): 6.2 min on 32 vCPUs (AMD EPYC).", "Our DFT code, r²SCAN DFPT Γ-point phonons, permittivity and Born charges with their ground state (20 atoms, 48 k-points, 180-point k-mesh for the density and further k-points of its own for the field's response): 19 s on one H100 GPU.", "Our DFT code, r²SCAN DFPT Γ-point phonons with their ground state (20 atoms, 144 k-points): 6.0 min on 16 vCPUs (AMD EPYC).", "pydefect, finite-size charge corrections, 5 runs: 2 to 3 s each on 4 vCPUs, summing to 14 s.", "Its runs, timed or not, include those on the perfect crystal, and any on an element, but not those behind its hull of competing phases."]}}